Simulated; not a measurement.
{"series": "Core levels after adsorption of the chlorosilanes on bare α-Al₂O₃(0001)", "what_changes": "the number of Cl", "about": "These values are gathered from the members' own records, and the series may have further members that aren't given here. A pair of members is compared in the methods that have both. The methods disagree on it if two put it in opposite orders, each by more than any stated margin, and it's otherwise too close to tell if one is within that margin. Signs are counted likewise. A percentage is null where the mean size is within the margin. Agreement between methods doesn't show that they're right.", "quantities": [{"quantity": "Si 2p3/2 binding energy from the clean face's vacuum level, in eV", "methods_and_checks": ["Plane-wave PAW DFT in VASP 6.6.1, as the difference of total energies with and without a core hole, corrected on a surface for the hole's periodic images. Each functional takes the same structure, which r²SCAN+rVV10 in our DFT code relaxed, mostly from a learned potential's proposal. Each element's binding energies are tied to one measured line, so the functionals' agreement on their size shows little, and it's their changes between members that test them. The runs have a frozen core, and on our test molecules r²SCAN's 2p shifts of Al, Si, P and S were on average 6 to 7% larger than all-electron PySCF's, by up to 0.6 eV, and some metals' were off by as large a share or more. A small shift whose initial- and final-state parts nearly cancel can be off by a larger one. A member with unlike atoms of an element gives the sort that its note names. Unless the quantity names an element, that atom can be of another element from one member to the next, as the one that binds comes first. Outside metals each face has its own zero, its vacuum level, so a change of binding energy between faces includes that of their potentials, and spectra wouldn't show it as it stands. Members can differ in their site and coverage, and their own records have the known errors."], "members": [{"member": "SiH3Cl", "note": "2p3/2 of Si in SiH3Cl, bonded to 3 H, and to O of the surface; its own record has a doubt; its sort is unchecked against measurements", "r²SCAN": 107.52, "HSE06": 107.6, "PBEsol": 107.38}, {"member": "SiH2Cl2", "note": "2p3/2 of Si in SiH2Cl2, bonded to 2 H and 2 Cl; its own record has a doubt; its sort is unchecked against measurements", "r²SCAN": 108.6, "HSE06": 108.7, "PBEsol": 108.4}, {"member": "SiHCl3", "note": "2p3/2 of Si in SiHCl3, bonded to H and 3 Cl, and to O of the surface; its sort is unchecked against measurements", "r²SCAN": 108.79, "HSE06": 108.88, "PBEsol": 108.55}, {"member": "SiCl4", "note": "2p3/2 of Si in SiCl4, bonded to 4 Cl; its sort is unchecked against measurements", "r²SCAN": 109.88, "HSE06": 110.0, "PBEsol": 109.58}], "agreement": {"margin": 0.1, "all methods": {"on_each_member's_sign": {"agree": 4, "disagree": 0}, "on_each_pair's_order": {"agree": 6, "disagree": 0}}, "HSE06 against r²SCAN": {"on_each_member's_sign": {"agree": 4, "disagree": 0}, "on_each_pair's_order": {"agree": 6, "disagree": 0}, "mean_difference": 0.0975, "mean_absolute_difference_as_percent_of_the_mean_size": 0.1, "mean_absolute_difference_in_changes_between_members_as_percent_of_their_mean_size": 1.8}, "PBEsol against r²SCAN": {"on_each_member's_sign": {"agree": 4, "disagree": 0}, "on_each_pair's_order": {"agree": 6, "disagree": 0}, "mean_difference": -0.22, "mean_absolute_difference_as_percent_of_the_mean_size": 0.2, "mean_absolute_difference_in_changes_between_members_as_percent_of_their_mean_size": 7.2}}}, {"quantity": "shift of the named atom's line from the free molecule's, in eV", "methods_and_checks": ["Plane-wave PAW DFT in VASP 6.6.1, as the difference of total energies with and without a core hole, corrected on a surface for the hole's periodic images. Each functional takes the same structure, which r²SCAN+rVV10 in our DFT code relaxed, mostly from a learned potential's proposal. Each element's binding energies are tied to one measured line, so the functionals' agreement on their size shows little, and it's their changes between members that test them. The runs have a frozen core, and on our test molecules r²SCAN's 2p shifts of Al, Si, P and S were on average 6 to 7% larger than all-electron PySCF's, by up to 0.6 eV, and some metals' were off by as large a share or more. A small shift whose initial- and final-state parts nearly cancel can be off by a larger one. A member with unlike atoms of an element gives the sort that its note names. Unless the quantity names an element, that atom can be of another element from one member to the next, as the one that binds comes first. Outside metals each face has its own zero, its vacuum level, so a change of binding energy between faces includes that of their potentials, and spectra wouldn't show it as it stands. Members can differ in their site and coverage, and their own records have the known errors."], "members": [{"member": "SiH3Cl", "note": "2p3/2 of Si in SiH3Cl, bonded to 3 H, and to O of the surface; counted from free SiH3Cl's Si bonded to 3 H and Cl; its own record has a doubt; its sort is unchecked against measurements", "r²SCAN": -0.53, "HSE06": -0.46, "PBEsol": -0.61}, {"member": "SiH2Cl2", "note": "2p3/2 of Si in SiH2Cl2, bonded to 2 H and 2 Cl; counted from free SiH2Cl2's Si bonded to 2 H and 2 Cl; its own record has a doubt; its sort is unchecked against measurements", "r²SCAN": -0.25, "HSE06": -0.19, "PBEsol": -0.33}, {"member": "SiHCl3", "note": "2p3/2 of Si in SiHCl3, bonded to H and 3 Cl, and to O of the surface; counted from free SiHCl3's Si bonded to H and 3 Cl; its sort is unchecked against measurements", "r²SCAN": -0.76, "HSE06": -0.73, "PBEsol": -0.83}, {"member": "SiCl4", "note": "2p3/2 of Si in SiCl4, bonded to 4 Cl; counted from free SiCl4's Si bonded to 4 Cl; its sort is unchecked against measurements", "r²SCAN": -0.32, "HSE06": -0.28, "PBEsol": -0.4}], "agreement": {"margin": 0.1, "all methods": {"on_each_member's_sign": {"agree": 4, "disagree": 0}, "on_each_pair's_order": {"agree": 5, "disagree": 0, "too_close_to_tell": 1}}, "HSE06 against r²SCAN": {"on_each_member's_sign": {"agree": 4, "disagree": 0}, "on_each_pair's_order": {"agree": 5, "disagree": 0, "too_close_to_tell": 1}, "mean_difference": 0.05, "mean_absolute_difference_as_percent_of_the_mean_size": 10.8, "mean_absolute_difference_in_changes_between_members_as_percent_of_their_mean_size": 8.0}, "PBEsol against r²SCAN": {"on_each_member's_sign": {"agree": 4, "disagree": 0}, "on_each_pair's_order": {"agree": 5, "disagree": 0, "too_close_to_tell": 1}, "mean_difference": -0.0775, "mean_absolute_difference_as_percent_of_the_mean_size": 16.7, "mean_absolute_difference_in_changes_between_members_as_percent_of_their_mean_size": 1.7}}}, {"quantity": "Cl 2p3/2 binding energy from the clean face's vacuum level, in eV", "methods_and_checks": ["Plane-wave PAW DFT in VASP 6.6.1, as the difference of total energies with and without a core hole, corrected on a surface for the hole's periodic images. Each functional takes the same structure, which r²SCAN+rVV10 in our DFT code relaxed, mostly from a learned potential's proposal. Each element's binding energies are tied to one measured line, so the functionals' agreement on their size shows little, and it's their changes between members that test them. The runs have a frozen core, and on our test molecules r²SCAN's 2p shifts of Al, Si, P and S were on average 6 to 7% larger than all-electron PySCF's, by up to 0.6 eV, and some metals' were off by as large a share or more. A small shift whose initial- and final-state parts nearly cancel can be off by a larger one. A member with unlike atoms of an element gives the sort that its note names. Unless the quantity names an element, that atom can be of another element from one member to the next, as the one that binds comes first. Outside metals each face has its own zero, its vacuum level, so a change of binding energy between faces includes that of their potentials, and spectra wouldn't show it as it stands. Members can differ in their site and coverage, and their own records have the known errors."], "members": [{"member": "SiH3Cl", "note": "2p3/2 of Cl in SiH3Cl, bonded to Al of the surface; its own record has a doubt; its sort is unchecked against measurements", "r²SCAN": 204.43, "HSE06": 204.4, "PBEsol": 204.46}, {"member": "SiH2Cl2", "note": "2p3/2 of Cl in SiH2Cl2, bonded to Si, and to Al of the surface; its own record has a doubt; its sort is unchecked against measurements", "r²SCAN": 206.62, "HSE06": 206.62, "PBEsol": 206.53}, {"member": "SiHCl3", "note": "2p3/2 of Cl in SiHCl3, bonded to Si, and to Al of the surface; its sort is unchecked against measurements", "r²SCAN": 204.94, "HSE06": 204.92, "PBEsol": 204.94}, {"member": "SiCl4", "note": "2p3/2 of Cl in SiCl4, bonded to Si, and to Al of the surface; its sort is unchecked against measurements", "r²SCAN": 206.79, "HSE06": 206.79, "PBEsol": 206.68}], "agreement": {"margin": 0.1, "all methods": {"on_each_member's_sign": {"agree": 4, "disagree": 0}, "on_each_pair's_order": {"agree": 6, "disagree": 0}}, "HSE06 against r²SCAN": {"on_each_member's_sign": {"agree": 4, "disagree": 0}, "on_each_pair's_order": {"agree": 6, "disagree": 0}, "mean_difference": -0.0125, "mean_absolute_difference_as_percent_of_the_mean_size": 0.0, "mean_absolute_difference_in_changes_between_members_as_percent_of_their_mean_size": 1.3}, "PBEsol against r²SCAN": {"on_each_member's_sign": {"agree": 4, "disagree": 0}, "on_each_pair's_order": {"agree": 6, "disagree": 0}, "mean_difference": -0.0425, "mean_absolute_difference_as_percent_of_the_mean_size": 0.0, "mean_absolute_difference_in_changes_between_members_as_percent_of_their_mean_size": 5.8}}}, {"quantity": "shift from the substrate's own line, of a surface atom that the species has changed, in eV", "methods_and_checks": ["Plane-wave PAW DFT in VASP 6.6.1, as the difference of total energies with and without a core hole, corrected on a surface for the hole's periodic images. Each functional takes the same structure, which r²SCAN+rVV10 in our DFT code relaxed, mostly from a learned potential's proposal. Each element's binding energies are tied to one measured line, so the functionals' agreement on their size shows little, and it's their changes between members that test them. The runs have a frozen core, and on our test molecules r²SCAN's 2p shifts of Al, Si, P and S were on average 6 to 7% larger than all-electron PySCF's, by up to 0.6 eV, and some metals' were off by as large a share or more. A small shift whose initial- and final-state parts nearly cancel can be off by a larger one. A member with unlike atoms of an element gives the sort that its note names. Unless the quantity names an element, that atom can be of another element from one member to the next, as the one that binds comes first. Outside metals each face has its own zero, its vacuum level, so a change of binding energy between faces includes that of their potentials, and spectra wouldn't show it as it stands. Members can differ in their site and coverage, and their own records have the known errors."], "members": [{"member": "SiH3Cl", "note": "1s of surface O bonded to 2 Al, and to Si of the species; its own record has a doubt; its sort is unchecked against measurements", "r²SCAN": 2.04, "HSE06": 2.06, "PBEsol": 1.94}, {"member": "SiH2Cl2", "note": "2p3/2 of surface Al bonded to 3 O, and to Cl of the species; its own record has a doubt; its sort is unchecked against measurements", "r²SCAN": 0.22, "HSE06": 0.3, "PBEsol": 0.29}, {"member": "SiHCl3", "note": "1s of surface O bonded to 2 Al, and to Si of the species; its sort is unchecked against measurements", "r²SCAN": 1.91, "HSE06": 1.93, "PBEsol": 1.8}, {"member": "SiCl4", "note": "2p3/2 of surface Al bonded to 3 O, and to Cl of the species; its sort is unchecked against measurements", "r²SCAN": 0.12, "HSE06": 0.19, "PBEsol": 0.19}], "agreement": {"margin": 0.1, "all methods": {"on_each_member's_sign": {"agree": 4, "disagree": 0}, "on_each_pair's_order": {"agree": 5, "disagree": 0, "too_close_to_tell": 1}}, "HSE06 against r²SCAN": {"on_each_member's_sign": {"agree": 4, "disagree": 0}, "on_each_pair's_order": {"agree": 5, "disagree": 0, "too_close_to_tell": 1}, "mean_difference": 0.0475, "mean_absolute_difference_as_percent_of_the_mean_size": 4.4, "mean_absolute_difference_in_changes_between_members_as_percent_of_their_mean_size": 3.1}, "PBEsol against r²SCAN": {"on_each_member's_sign": {"agree": 4, "disagree": 0}, "on_each_pair's_order": {"agree": 5, "disagree": 0, "too_close_to_tell": 1}, "mean_difference": -0.0175, "mean_absolute_difference_as_percent_of_the_mean_size": 8.2, "mean_absolute_difference_in_changes_between_members_as_percent_of_their_mean_size": 9.5}}}]}